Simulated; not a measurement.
{"formula": "Ag2SbBr6", "space_group": "Pnnm", "property": "relaxed structure and formation energy", "method": {"name": "r²SCAN+rVV10", "program": "dft"}, "notes": ["A learned potential took the relaxation's first steps, and DFT finished it. No distortion of lower symmetry was looked for, except any that an order of spins or orbitals brings, so the crystal may be unstable against one.", "The values with spin–orbit coupling rest on a further run, with no atom moved. All the others leave it out.", "The hull is built from a list of measured and predicted phases of these elements, in the same method. Most of those were relaxed by a learned potential and then loosely by DFT, which in a few left the potential's cell as it was.", "In our tests the cohesive energies of 22 transition metals missed by 0.4 eV per atom on average, and a compound carries its elements' errors in proportion.", "The states at the Fermi level are averaged over about 0.1 eV.", "A label such as Br1 counts that element's sites, in the structure's order.", "The formation energy is relative to fcc Ag, rhombohedral Sb and solid Br₂.", "Our list of phases has no other structure of this formula, so none was compared."], "caution": "Some of these results are doubtful; see the notes after them.", "structure": {"cell": {"a": 6.342, "b": 6.82, "c": 11.945}, "sites": [["Ag", "4e", 0, 0, 0.1671], ["Sb", "2c", 0, 0.5, 0], ["Br", "4g", 0.2562, 0.1745, 0], ["Br", "8h", 0.247, 0.6657, 0.1649]], "relaxed_in": "r²SCAN+rVV10", "before_relaxation": {"source": "a calculated one from the Alexandria database", "space_group": "Pnnm", "cell": {"a": 6.636, "b": 6.953, "c": 12.171}, "sites": [["Ag", "4e", 0, 0, 0.1715], ["Sb", "2c", 0, 0.5, 0], ["Br", "4g", 0.2421, 0.1745, 0], ["Br", "8h", 0.2355, 0.6723, 0.166]]}}, "values": {"formation_energy_eV_per_atom": -0.481, "energy_above_hull_meV_per_atom": 22, "cohesive_energy_eV_per_atom": 2.48, "band_gap_eV": 0.0, "states_at_fermi_level_per_eV_per_atom": 0.8, "unenhanced_sommerfeld_coefficient_mJ_per_K2_per_mol_of_atoms": 1.89, "density_g_per_cm3": 5.25, "volume_Å3_per_atom": 28.7, "magnetic_order": "none", "formation_energy_with_spin_orbit_eV_per_atom": -0.476, "band_gap_with_spin_orbit_eV": 0.0, "states_at_fermi_level_with_spin_orbit_per_eV_per_atom": 0.78, "dimensions_of_bonding": 3, "is_polar": false, "nearest_neighbours_Å": {"Sb–Br": 2.75, "Ag–Br": 2.77}, "neighbours": {"Ag": "6 Br (2 at 2.77, 2 at 2.81 and 2 at 2.84 Å) [AgBr₆ octahedron]", "Sb": "6 Br (2 at 2.75 and 4 at 2.76 Å) [SbBr₆ octahedron]", "Br1": "1 Sb at 2.75 Å and 2 Ag at 2.84 Å", "Br2": "1 Sb at 2.76 Å and 2 Ag at 2.77 and 2.81 Å"}, "shortest_distances_of_other_pairs_Å": {"Ag–Sb": 3.95, "Ag–Ag": 3.99}, "lowest_mixture_of_other_formulas": [{"formula": "Ag5Br6", "space_group": "C2/m", "share_of_atoms": 0.407, "formation_energy_eV_per_atom": -0.418, "structure_is_from": "Alexandria"}, {"formula": "SbBr3", "space_group": "Pnma", "share_of_atoms": 0.296, "formation_energy_eV_per_atom": -0.663, "structure_is_from": "the Materials Project"}, {"formula": "AgSbBr6", "space_group": "P4_2/m", "share_of_atoms": 0.296, "formation_energy_eV_per_atom": -0.46, "structure_is_by_analogy": true}], "energy_above_that_mixture_meV_per_atom": 22}, "notes_on_the_results": {"notes": ["Through its 6 Br, Ag shares edges with 1 Ag and 2 Sb, and corners with 4 Ag (Ag–Br–Ag 130°) and 2 Sb. Through its 6 Br, Sb shares edges with 4 Ag, and corners with 4 Ag.", "No lower state came from starting with parallel or opposed spins.", "In our runs, under 1% of the halogen-rich crystals that began from a measured structure were metals without moments. So the real crystal may distort, split its valences or take moments, and have a gap, though HSE06 seldom opened one in such a metal's own structure."], "on_the_method": {"known_error": "On compounds with a large volume per atom in our tests, it missed measured formation enthalpies by 0.06 eV per atom and volumes by 1.7% on average. Its competing phases and elements may have used any of our builds. Put on one zero, their energies agreed within 0.13 meV per atom in nine of ten, but about one magnetic run in fifty ended in another state."}}, "run_times": {"relaxation_and_ground_state": ["The learned potential PET-MAD, first guess at the structure, which DFT may not use (18 atoms): 16 s on 4 vCPUs (Intel Xeon).", "r²SCAN+rVV10 single point, 2 runs (18 atoms): 28 s (48 k-points, light settings) and 31 s (18 k-points, spin-polarised) on 4 vCPUs (Intel Xeon).", "r²SCAN+rVV10 single point, 15 runs: from 10 s (18 atoms, 48 k-points, spin-polarised, light settings) to 49 s (36 atoms, 32 k-points, spin-polarised, light settings) on 16 vCPUs, summing to 5.5 min.", "r²SCAN+rVV10 relaxation (18 atoms, 72 k-points, 8 steps): 32 s on 16 vCPUs (Intel Xeon).", "r²SCAN+rVV10 single point with band energies (18 atoms, 90 k-points, bands at 107 k-points): 33 s on 16 vCPUs (Intel Xeon).", "r²SCAN+rVV10 single point with density of states (18 atoms, 75 k-points, 600-point k-mesh for the density of states): 16 s on 16 vCPUs (Intel Xeon).", "r²SCAN+rVV10+SOC single point with density of states (18 atoms, 75 k-points, 600-point k-mesh for the density of states): 2.2 min on 16 vCPUs (Intel Xeon).", "Together these used 2.5 vCPU-hours."]}}